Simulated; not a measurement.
{"material": "MoSi₂ on diamond(001)", "family": "contacts to diamond", "design": {"semiconductor": "diamond", "face": "(001)", "contact": "MoSi2", "termination": null}, "name": "MoSi₂ on diamond(001)", "semiconductor": "diamond", "semiconductor_face": "(001)", "contact": "MoSi2", "contact_structure": "MoSi₂ type", "contact_space_group": "I4/mmm", "spin": "none, so any magnetic order is left out", "terminating_element": null, "segregated_element": null, "method": "Periodic cells of alternating semiconductor and contact, each with two interfaces and its own orientation of the contact, which takes the strain. The learned potential PET-MAD chose each cell's endings and arrangement. Our DFT code then relaxed all but the semiconductor's middle in r²SCAN (PAW, 480 eV). A barrier joins r²SCAN's Fermi level to the bulk's HSE06 band edges through the electrostatic potential in that middle, with spin–orbit coupling in the valence edge. It and the interface energy are means of the cell's two interfaces. The interface energy is against the bulk semiconductor and the strained contact, whose strain energy is the learned potential's, at the chemical potentials given, which are in the middle of any range that is left free, and against the pure element for any added atoms. That with no reservoir has each cell at the potentials that favour it least, of those that the two crystals allow. A relaxation has settled once its forces are under 0.12 eV/Å and the next step promises under 0.03 eV, or once they are under 0.35 eV/Å and two steps have gained under 0.03 eV.", "check_against_measurements": {"summary": "This method failed its comparison with measurements on such contacts. Against published hole barriers of 38 contacts on bare or terminated diamond, it was 0.62 eV off (root mean square), and 0.31 eV too high on average. The difference between two contacts or terminations was 0.66 eV off, which ties with the 0.67 eV of predicting none. Compounds and interface energies are unchecked. That comparison came before terminated faces were made to keep their order, and a rerun of most of those cases was no better. The calculated gap is 5.30 eV, against a measured 5.47 (as quoted by Baumann and Nemanich, Journal of Applied Physics 83, 2072, 1998). So these values are this method's, and aren't known to be a real contact's.", "properties": {}}, "notes": ["with one cell, the barrier is that of the arrangement found, and another search could give a different one", "every interface is clean and at 0 K; the search lets the outer 3 to 4 Å of each crystal mix, which for a reactive metal can take up most or all of the contact, as that may be only 11 Å thick", "the search is short and can miss the lowest arrangement, and the barriers have no image lowering or band bending", "the k-mesh is shifted to leave out the zone's centre, so states at a band's very edge aren't sampled; a negative barrier means that the Fermi level lies in the band, and its size is rough", "VASP supplied the band edges' small steps from the k-mesh to the true extrema, and the spin–orbit shift"], "caution": "Some of these results are doubtful; see the notes after them.", "electron_barrier_eV": 4.6, "hole_barrier_eV": 0.7, "hse06_band_gap_eV": 5.3, "interface_energy_J_per_m2": 4.2, "interface_energy_with_no_reservoir_J_per_m2": 4.25, "values_are": "means over the cells", "cells_without_a_result": 0, "barrier_standard_error_eV": 0.17, "barrier_standard_error_is": "from the difference between a cell's two interfaces", "chemical_potentials_against_the_elements_eV": {"C": 0.0, "Mo": -0.71, "Si": -0.35}, "cells": [{"contact_face": "(001)", "contact_strains_percent": [-0.5, -0.5], "area_angstrom2": 50.7, "formula": "C150Mo15Si31", "electron_barrier_eV": 4.6, "hole_barrier_eV": 0.7, "interface_energy_J_per_m2": 4.2, "rough_electron_barriers_at_the_semiconductors_upper_and_lower_faces_from_the_field_in_its_middle_eV": [4.42, 4.77], "k_mesh": [4, 4, 1], "largest_force_eV_per_angstrom": 0.272, "relaxation_settled": true, "thickest_mixed_layer_angstrom": 0.0, "contact_atoms": 46, "contact_atoms_over_3.6_angstrom_from_the_semiconductors": 22, "structure_from_the_learned_potential": {"lattice_angstrom": [[5.035, 5.035, 0.0], [-5.035, 5.035, 0.0], [-0.232, 4.215, 29.548]], "species": ["Mo", "Mo", "Mo", "Mo", "Mo", "Si", "Si", "Si", "Si", "Si", "Si", "C", "C", "C", "C", "C", "C", "C", "C", "C", "C", "C", "C", "C", "C", "C", "C", "C", "C", "C", "C", "C", "C", "C", "C", "C", "C", "C", "C", "C", "C", "C", "C", "C", "C", "C", "C", "C", "C", "C", "C", "C", "C", "C", "C", "C", "C", "C", "C", "C", "C", "C", "C", "C", "C", "C", "C", "C", "C", "C", "C", "C", "C", "C", "C", "C", "C", "C", "C", "C", "C", "C", "C", "C", "C", "C", "C", "C", "C", "C", "C", "C", "C", "C", "C", "C", "C", "C", "C", "C", "C", "C", "C", "C", "C", "C", "C", "C", "C", "C", "C", "C", "C", "C", "C", "C", "C", "C", "C", "C", "C", "C", "C", "C", "C", "C", "C", "C", "C", "C", "C", "C", "C", "C", "C", "C", "C", "C", "C", "C", "C", "C", "C", "C", "C", "C", "C", "C", "C", "C", "C", "C", "C", "C", "C", "C", "C", "C", "C", "C", "C", "Si", "Si", "Si", "Si", "Si", "Mo", "Mo", "Mo", "Mo", "Mo", "Si", "Si", "Si", "Si", "Si", "Si", "Si", "Si", "Si", "Si", "Mo", "Mo", "Mo", "Mo", "Mo", "Si", "Si", "Si", "Si", "Si", "Si", "Si", "Si", "Si", "Si"], "cartesian_positions_angstrom": [[2.237, 3.06, -10.728], [0.195, 7.161, -10.715], [3.274, 6.115, -10.646], [-0.792, 4.112, -10.624], [-3.805, 5.077, -10.571], [1.23, 5.238, -9.601], [4.068, 4.067, -9.513], [-1.709, 6.118, -9.45], [-1.26, 2.596, -8.47], [0.927, 7.899, -8.37], [1.586, 2.932, -8.332], [-3.807, 4.824, -8.08], [-1.265, 4.921, -8.06], [3.774, 5.082, -8.014], [1.277, 4.84, -7.871], [-2.534, 4.966, -7.203], [0.005, 0.034, -7.186], [2.405, 7.535, -7.173], [0.106, 2.522, -7.177], [-0.021, 5.009, -7.138], [2.544, 5.033, -7.117], [-2.093, 7.578, -7.033], [-0.41, 7.581, -7.021], [0.04, 1.277, -6.285], [2.502, 6.3, -6.261], [-2.47, 6.288, -6.25], [-2.546, 3.742, -6.266], [-0.058, 6.292, -6.228], [-0.008, 3.752, -6.236], [-0.074, 8.83, -6.195], [2.603, 3.788, -6.164], [-3.761, 6.305, -5.37], [-1.254, 1.279, -5.362], [1.243, 6.299, -5.364], [1.272, 3.77, -5.349], [-1.274, 3.755, -5.353], [1.239, 8.804, -5.362], [-1.263, 6.24, -5.306], [3.786, 3.823, -5.259], [-3.777, 5.038, -4.472], [1.257, 5.034, -4.462], [1.264, 2.517, -4.461], [-1.257, 2.517, -4.461], [1.25, 7.55, -4.46], [-1.261, 5.011, -4.44], [-1.259, 7.548, -4.433], [3.782, 5.063, -4.43], [0.0, 0.0, -3.561], [0.0, 2.518, -3.561], [-2.518, 2.518, -3.561], [-2.518, 5.036, -3.561], [2.518, 2.518, -3.561], [2.518, 5.036, -3.561], [0.0, 5.036, -3.561], [0.0, 7.553, -3.561], [0.0, 1.259, -2.67], [0.0, 3.777, -2.67], [-2.518, 3.777, -2.67], [-2.518, 6.294, -2.67], [2.518, 3.777, -2.67], [2.518, 6.294, -2.67], [0.0, 6.294, -2.67], [0.0, 8.812, -2.67], [-3.777, 3.777, -1.78], [1.259, 1.259, -1.78], [-1.259, 1.259, -1.78], [-1.259, 3.777, -1.78], [-1.259, 6.294, -1.78], [3.777, 3.777, -1.78], [1.259, 3.777, -1.78], [1.259, 6.294, -1.78], [-3.777, 5.036, -0.89], [1.259, 2.518, -0.89], [-1.259, 2.518, -0.89], [-1.259, 5.036, -0.89], [-1.259, 7.553, -0.89], [3.777, 5.036, -0.89], [1.259, 5.036, -0.89], [1.259, 7.553, -0.89], [-2.518, 2.518, 0.0], [-2.518, 5.036, 0.0], [0.0, 0.0, 0.0], [0.0, 2.518, 0.0], [0.0, 5.036, 0.0], [0.0, 7.553, 0.0], [2.518, 2.518, 0.0], [2.518, 5.036, 0.0], [-2.518, 3.777, 0.89], [-2.518, 6.294, 0.89], [0.0, 1.259, 0.89], [0.0, 3.777, 0.89], [0.0, 6.294, 0.89], [0.0, 8.812, 0.89], [2.518, 3.777, 0.89], [2.518, 6.294, 0.89], [-1.259, 1.259, 1.78], [-1.259, 3.777, 1.78], [-3.777, 3.777, 1.78], [1.259, 1.259, 1.78], [1.259, 3.777, 1.78], [1.259, 6.294, 1.78], [-1.259, 6.294, 1.78], [3.777, 3.777, 1.78], [-1.259, 2.518, 2.67], [-1.259, 5.036, 2.67], [-3.777, 5.036, 2.67], [1.259, 2.518, 2.67], [1.259, 5.036, 2.67], [1.259, 7.553, 2.67], [-1.259, 7.553, 2.67], [3.777, 5.036, 2.67], [0.0, 0.0, 3.561], [0.0, 2.518, 3.561], [-2.518, 2.518, 3.561], [-2.518, 5.036, 3.561], [2.518, 2.518, 3.561], [2.518, 5.036, 3.561], [0.0, 5.036, 3.561], [0.0, 7.553, 3.561], [-2.523, 3.778, 4.453], [-2.528, 6.298, 4.448], [0.011, 8.812, 4.44], [2.501, 6.29, 4.449], [-0.001, 1.266, 4.445], [0.013, 6.288, 4.455], [2.502, 3.772, 4.444], [0.0, 3.776, 4.456], [-1.253, 8.809, 5.272], [3.768, 6.295, 5.288], [-1.256, 6.299, 5.293], [-1.264, 3.782, 5.308], [-3.783, 6.306, 5.374], [1.245, 3.783, 5.394], [-3.773, 3.777, 5.382], [1.257, 6.285, 5.4], [-1.25, 7.561, 6.135], [3.784, 5.028, 6.117], [-1.274, 2.513, 6.154], [-1.276, 5.048, 6.164], [-3.777, 5.056, 6.294], [1.252, 2.528, 6.312], [1.258, 7.542, 6.318], [1.255, 5.024, 6.34], [4.964, 5.042, 7.092], [-2.411, 7.57, 7.093], [2.633, 5.018, 7.1], [-0.076, 7.553, 7.124], [-2.46, 5.066, 7.144], [-2.451, 2.497, 7.157], [-0.103, 2.51, 7.16], [-0.119, 5.033, 7.185], [-0.351, 8.832, 7.9], [-0.452, 1.235, 7.947], [2.96, 6.233, 7.934], [-2.143, 6.356, 7.951], [-0.503, 3.75, 7.959], [2.999, 3.777, 7.946], [-2.142, 3.784, 7.967], [-0.447, 6.319, 7.998], [2.56, 3.754, 9.423], [-2.647, 3.843, 9.435], [0.555, 9.136, 9.574], [-2.868, 6.935, 9.647], [2.824, 5.63, 9.718], [-0.744, 3.453, 9.801], [-0.031, 6.314, 9.881], [-0.011, 1.268, 10.852], [1.98, 7.363, 11.174], [1.05, 4.334, 11.19], [-1.99, 5.238, 11.217], [-1.065, 8.279, 11.211], [-4.098, 4.321, 12.349], [1.971, 2.219, 12.362], [3.046, 5.358, 12.369], [-0.956, 3.256, 12.391], [-0.004, 6.301, 12.443], [-1.036, 8.307, 13.733], [-2.023, 5.284, 13.737], [1.991, 7.327, 13.725], [1.015, 4.299, 13.732], [-0.008, 1.265, 13.716], [3.016, 5.289, 15.003], [1.994, 2.272, 15.013], [-4.048, 4.296, 15.005], [-0.016, 6.296, 15.042], [-1.011, 3.279, 15.001], [-1.026, 8.285, 16.32], [-2.029, 5.331, 16.316], [1.998, 7.295, 16.294], [0.999, 4.286, 16.322], [-0.008, 1.279, 16.304], [2.998, 5.255, 17.603], [1.999, 2.314, 17.735], [-4.044, 4.278, 17.555], [0.009, 6.258, 17.74], [-1.018, 3.324, 17.58]]}, "structure_relaxed_in_r2scan": {"lattice_angstrom": [[5.035, 5.035, 0.0], [-5.035, 5.035, 0.0], [-0.221, 4.264, 29.651]], "species": ["Mo", "Mo", "Mo", "Mo", "Mo", "Si", "Si", "Si", "Si", "Si", "Si", "C", "C", "C", "C", "C", "C", "C", "C", "C", "C", "C", "C", "C", "C", "C", "C", "C", "C", "C", "C", "C", "C", "C", "C", "C", "C", "C", "C", "C", "C", "C", "C", "C", "C", "C", "C", "C", "C", "C", "C", "C", "C", "C", "C", "C", "C", "C", "C", "C", "C", "C", "C", "C", "C", "C", "C", "C", "C", "C", "C", "C", "C", "C", "C", "C", "C", "C", "C", "C", "C", "C", "C", "C", "C", "C", "C", "C", "C", "C", "C", "C", "C", "C", "C", "C", "C", "C", "C", "C", "C", "C", "C", "C", "C", "C", "C", "C", "C", "C", "C", "C", "C", "C", "C", "C", "C", "C", "C", "C", "C", "C", "C", "C", "C", "C", "C", "C", "C", "C", "C", "C", "C", "C", "C", "C", "C", "C", "C", "C", "C", "C", "C", "C", "C", "C", "C", "C", "C", "C", "C", "C", "C", "C", "C", "C", "C", "C", "C", "C", "C", "Si", "Si", "Si", "Si", "Si", "Mo", "Mo", "Mo", "Mo", "Mo", "Si", "Si", "Si", "Si", "Si", "Si", "Si", "Si", "Si", "Si", "Mo", "Mo", "Mo", "Mo", "Mo", "Si", "Si", "Si", "Si", "Si", "Si", "Si", "Si", "Si", "Si"], "cartesian_positions_angstrom": [[2.233, 3.023, -10.755], [0.196, 7.129, -10.751], [3.238, 6.072, -10.707], [-0.779, 4.074, -10.652], [-3.82, 5.007, -10.426], [1.215, 5.2, -9.627], [4.029, 4.094, -9.5], [-1.688, 6.086, -9.452], [-1.254, 2.482, -8.475], [0.901, 7.844, -8.389], [1.604, 2.908, -8.318], [-3.796, 4.881, -8.083], [-1.264, 4.986, -8.026], [3.777, 5.076, -7.971], [1.291, 4.827, -7.886], [-2.528, 4.975, -7.187], [0.006, 0.025, -7.162], [2.408, 7.544, -7.188], [0.105, 2.511, -7.173], [-0.012, 5.009, -7.141], [2.543, 5.042, -7.107], [-2.095, 7.58, -7.019], [-0.418, 7.582, -7.031], [0.047, 1.277, -6.277], [2.488, 6.312, -6.263], [-2.457, 6.284, -6.246], [-2.545, 3.743, -6.269], [-0.052, 6.291, -6.231], [-0.01, 3.755, -6.25], [-0.066, 8.829, -6.192], [2.591, 3.791, -6.162], [-3.746, 6.299, -5.374], [-1.253, 1.28, -5.369], [1.238, 6.306, -5.36], [1.264, 3.766, -5.347], [-1.269, 3.748, -5.359], [1.241, 8.809, -5.362], [-1.258, 6.241, -5.304], [3.784, 3.826, -5.264], [-3.774, 5.037, -4.466], [1.256, 5.035, -4.462], [1.266, 2.512, -4.46], [-1.26, 2.514, -4.461], [1.251, 7.558, -4.46], [-1.26, 5.008, -4.442], [-1.257, 7.55, -4.428], [3.778, 5.064, -4.432], [0.0, 0.0, -3.561], [0.0, 2.518, -3.561], [-2.518, 2.518, -3.561], [-2.518, 5.036, -3.561], [2.518, 2.518, -3.561], [2.518, 5.036, -3.561], [0.0, 5.036, -3.561], [0.0, 7.553, -3.561], [0.0, 1.259, -2.67], [0.0, 3.777, -2.67], [-2.518, 3.777, -2.67], [-2.518, 6.294, -2.67], [2.518, 3.777, -2.67], [2.518, 6.294, -2.67], [0.0, 6.294, -2.67], [0.0, 8.812, -2.67], [-3.777, 3.777, -1.78], [1.259, 1.259, -1.78], [-1.259, 1.259, -1.78], [-1.259, 3.777, -1.78], [-1.259, 6.294, -1.78], [3.777, 3.777, -1.78], [1.259, 3.777, -1.78], [1.259, 6.294, -1.78], [-3.777, 5.036, -0.89], [1.259, 2.518, -0.89], [-1.259, 2.518, -0.89], [-1.259, 5.036, -0.89], [-1.259, 7.553, -0.89], [3.777, 5.036, -0.89], [1.259, 5.036, -0.89], [1.259, 7.553, -0.89], [-2.518, 2.518, 0.0], [-2.518, 5.036, 0.0], [0.0, 0.0, 0.0], [0.0, 2.518, 0.0], [0.0, 5.036, 0.0], [0.0, 7.553, 0.0], [2.518, 2.518, 0.0], [2.518, 5.036, 0.0], [-2.518, 3.777, 0.89], [-2.518, 6.294, 0.89], [0.0, 1.259, 0.89], [0.0, 3.777, 0.89], [0.0, 6.294, 0.89], [0.0, 8.812, 0.89], [2.518, 3.777, 0.89], [2.518, 6.294, 0.89], [-1.259, 1.259, 1.78], [-1.259, 3.777, 1.78], [-3.777, 3.777, 1.78], [1.259, 1.259, 1.78], [1.259, 3.777, 1.78], [1.259, 6.294, 1.78], [-1.259, 6.294, 1.78], [3.777, 3.777, 1.78], [-1.259, 2.518, 2.67], [-1.259, 5.036, 2.67], [-3.777, 5.036, 2.67], [1.259, 2.518, 2.67], [1.259, 5.036, 2.67], [1.259, 7.553, 2.67], [-1.259, 7.553, 2.67], [3.777, 5.036, 2.67], [0.0, 0.0, 3.561], [0.0, 2.518, 3.561], [-2.518, 2.518, 3.561], [-2.518, 5.036, 3.561], [2.518, 2.518, 3.561], [2.518, 5.036, 3.561], [0.0, 5.036, 3.561], [0.0, 7.553, 3.561], [-2.525, 3.776, 4.455], [-2.524, 6.297, 4.451], [0.018, 8.811, 4.443], [2.504, 6.292, 4.449], [0.006, 1.264, 4.449], [0.011, 6.29, 4.452], [2.508, 3.777, 4.449], [0.003, 3.777, 4.458], [-1.246, 8.809, 5.276], [3.77, 6.29, 5.288], [-1.254, 6.294, 5.296], [-1.264, 3.778, 5.313], [-3.775, 6.302, 5.386], [1.251, 3.775, 5.396], [-3.77, 3.775, 5.392], [1.256, 6.285, 5.398], [-1.242, 7.559, 6.133], [3.779, 5.028, 6.122], [-1.273, 2.503, 6.154], [-1.265, 5.045, 6.168], [-3.777, 5.049, 6.305], [1.259, 2.528, 6.321], [1.258, 7.537, 6.321], [1.254, 5.024, 6.334], [4.964, 5.045, 7.1], [-2.405, 7.571, 7.099], [2.624, 5.017, 7.11], [-0.072, 7.554, 7.133], [-2.456, 5.061, 7.142], [-2.453, 2.493, 7.154], [-0.095, 2.514, 7.154], [-0.105, 5.034, 7.185], [-0.356, 8.834, 7.909], [-0.443, 1.244, 7.93], [2.968, 6.238, 7.943], [-2.13, 6.348, 7.95], [-0.494, 3.751, 7.956], [3.008, 3.778, 7.948], [-2.137, 3.778, 7.954], [-0.449, 6.312, 7.996], [2.562, 3.757, 9.44], [-2.618, 3.825, 9.439], [0.579, 9.166, 9.597], [-2.896, 6.941, 9.646], [2.816, 5.639, 9.729], [-0.735, 3.445, 9.792], [-0.035, 6.304, 9.88], [-0.014, 1.277, 10.879], [1.974, 7.37, 11.176], [1.053, 4.324, 11.194], [-2.002, 5.254, 11.213], [-1.061, 8.289, 11.21], [-4.106, 4.325, 12.384], [1.977, 2.217, 12.395], [3.04, 5.365, 12.4], [-0.945, 3.264, 12.411], [-0.004, 6.289, 12.484], [-1.029, 8.324, 13.777], [-2.031, 5.293, 13.774], [2.007, 7.337, 13.772], [1.016, 4.292, 13.773], [-0.009, 1.269, 13.759], [3.015, 5.292, 15.049], [1.996, 2.287, 15.055], [-4.041, 4.304, 15.03], [-0.009, 6.302, 15.085], [-1.01, 3.287, 15.047], [-1.021, 8.296, 16.369], [-2.023, 5.331, 16.361], [1.999, 7.309, 16.329], [0.999, 4.294, 16.36], [-0.004, 1.28, 16.333], [2.995, 5.254, 17.683], [2.031, 2.314, 17.773], [-4.044, 4.288, 17.609], [-0.023, 6.29, 17.77], [-1.016, 3.334, 17.654]]}}], "notes_on_the_results": {"notes": ["at hole barriers under 0.59 eV the Fermi level is inside r²SCAN's own valence band, whose holes may hold the barrier up", "the search could add or remove atoms at the chemical potentials given, as if from a reservoir, and the interface energy includes what that gained; had the two crystals been their only source, with pure elements left over, the same cells would give 4.25 J/m², or less if those elements reacted in turn"]}, "run_times": ["structure search with the learned potential PET-MAD (196 atoms): 957 s on 16 vCPUs (Intel Xeon).", "r²SCAN relaxation in our DFT code (196 atoms): 164 s on 16 vCPUs (AMD EPYC).", "r²SCAN single point in our DFT code (196 atoms): 330 s on 16 vCPUs (AMD EPYC)."]}